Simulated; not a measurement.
{"formula": "Ag2HgGeS4", "space_group": "I-42m", "property": "vacancy", "of": {"defect": "S vacancy", "charge": 0}, "method": {"name": "r²SCAN supercell, relaxed in a fixed cell", "program": "dft", "known_error": "In 25 pure metals the vacancy's energy was 0.3 eV from the measured one on average and up to 1.1 eV off, and five vacancies other than O's in compounds with a gap were 0.2 to 1.1 eV too low; no alloy or metallic compound was checked, and of magnetic compounds only two oxides, whose O vacancies were 0.3 and 0.9 eV too high."}, "notes": ["It is in a supercell of 64 atoms that repeats every 11.3 Å.", "In the compound the chemical potential of S is at most its element's, and wherever it is lower, the vacancy costs less by as much.", "Only the neutral defect was calculated, though in a crystal with a gap a charged one may cost less.", "The values leave out spin–orbit coupling.", "The remaining notes are on the crystal's structure and ground state.", "r²SCAN puts Cu's and Ag's filled d levels too high, so such a compound's gap is typically 0.6 to 1.1 eV too narrow, and can close."], "values": {"formation_energy_with_its_atom_put_in_its_element_eV": 1.64, "the_same_with_no_atom_moved_eV": 2.57, "element_as": "orthorhombic S₈ (space group Fddd)", "change_of_net_moment_muB": 0.0}, "structure": {"cell": {"a": 5.627, "c": 11.701}, "sites": [["Ag", "4d", 0, 0.5, 0.25], ["Hg", "2a", 0, 0, 0], ["Ge", "2b", 0, 0, 0.5], ["S", "8i", 0.2232, 0.2232, 0.3837]], "relaxed_in": "r²SCAN", "starting_structure": "a calculated one from the Alexandria database"}, "ground_state": {"method": "r²SCAN", "program": "dft", "energy_above_hull_meV_per_atom": 11, "magnetic_order": "none"}, "notes_on_the_results": {"notes": ["Relaxing moves the nearest atoms: 1 Ge by 0.51 Å inwards; 2 Ag by 0.84 Å inwards; 1 Hg by 0.61 Å outwards. The distances that shorten by 0.4 Å or more, to under 3.6 Å, are 1 Ag–Ag from 3.98 to 2.76 Å, 2 Ag–Ge from 4.06 to 2.83 Å and 1 Ge–Hg from 3.98 to 3.57 Å.", "The crystal's gap in r²SCAN is 0.55 eV, and the vacancy leaves no level deep in it, and no free electrons or holes. Its filled levels lie in the valence band or near it, so any electrons that it frees lie that low, which doesn't rule out a deep donor.", "A learned potential (PET-OMat) gave DFT its first guess. It also pushed the atoms around this vacancy to look for other minima, and the lowest that it reached in that way led DFT to the form that counts. Such a search can miss a still lower one. Also relaxed: the same site from its first guess, 0.11 eV higher (its largest move is Hg's 0.61 Å and its shortest new contact is Ag–Ag at 3.42 Å).", "The remaining notes are on the crystal's structure and ground state.", "The crystal lies 11 meV per atom above another structure of this formula, one from the Materials Project in space group Pc."]}, "run_times": {"this_property": ["The learned potential PET-OMat, relaxations of a supercell with a vacancy (63 atoms, 1 defect position): 33 s on 16 vCPUs (Intel Xeon).", "r²SCAN relaxation in a fixed cell, 4 runs (9 k-points): from 41 s (64 atoms, 6 steps) to 88 s (63 atoms, 12 steps) on 16 vCPUs (AMD EPYC), summing to 4.1 min.", "r²SCAN single point, 10 runs: from 25 s (63 atoms, 9 k-points) to 74 s (63 atoms, 32 k-points) on 16 vCPUs (AMD EPYC), summing to 9.1 min.", "r²SCAN single point (8 atoms, 72 k-points): 6 s on 4 vCPUs (AMD EPYC).", "Together these used 3.7 vCPU-hours.", "Its runs, timed or not, include those on the perfect crystal, but not any shared ones behind its element's energy."]}}